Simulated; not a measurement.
{"formula": "Ag4Cu3F10", "space_group": "Immm", "property": "magnetic ordering temperature, exchange couplings and magnons", "method": {"name": "r²SCAN+U (U = 3 eV on Cu) fit to collinear orders' energies, with a classical Monte Carlo", "program": "The DFT code and UppASD 6.0.2", "known_error": "Our tests had too few crystals with such spins to give its error."}, "notes": ["These values belong to the calculated collinear order, which may well not be the real one, and another order would have others.", "The couplings are from the energies of collinear orders, with the relaxed crystal held. 14 runs were made, in cells of up to 68 atoms. The k-meshes have 12 to 36 points.", "The Curie–Weiss temperature is much rougher than an ordering temperature, and can have the wrong sign where couplings compete.", "With the same couplings, quantum spins S would have mean-field and Curie–Weiss temperatures (S + 1)/S times as large as these classical ones.", "With a U the couplings and magnons may still be too strong. Classical spins order too low, which can hide that in the temperature.", "An element's sites are numbered as they come in the structure.", "The remaining notes are on the crystal's structure and ground state.", "In our tests on five chlorides and bromides, the gap in r²SCAN with a U was up to 1.5 eV too narrow. We have tested no fluoride, whose gap may be several eV too narrow.", "r²SCAN+U can choose the wrong magnetic order, or give one to a crystal that really has none.", "Where Cu is beyond divalent, the gap and the moments can be false: r²SCAN with a U gave both to LaCuO₃, whose films are paramagnetic metals (Wang et al., arXiv:2504.07369, 2025).", "With a U, an order of the d orbitals can distort a crystal far more than it really does."], "caution": "The crystal's structure or ground state is in some doubt; see the notes after the results.", "values": {"neel_temperature_K": null}, "structure": {"cell": {"a": 3.899, "b": 4.3, "c": 26.35}, "sites": [["Ag", "4i", 0, 0, 0.3009], ["Ag", "4i", 0, 0, 0.4313], ["Cu", "2a", 0, 0, 0], ["Cu", "4i", 0, 0, 0.1438], ["F", "2b", 0, 0.5, 0.5], ["F", "2d", 0.5, 0, 0.5], ["F", "4i", 0, 0, 0.0715], ["F", "4i", 0, 0, 0.215], ["F", "4j", 0.5, 0, 0.1419], ["F", "4j", 0.5, 0, 0.3629]], "relaxed_in": "r²SCAN+U (U = 3 eV on Cu)", "starting_structure": "a calculated one from the Alexandria database"}, "ground_state": {"method": "r²SCAN+U", "program": "dft", "energy_above_hull_meV_per_atom": 51, "magnetic_order": "antiferromagnetic", "kind_of_order_is_decided_in_this_method": false}, "notes_on_the_results": {"notes": ["Without a U, this fit gave KCuF₃ five times its measured temperature, so with spins on Cu none of the figures below is given as a value.", "They are fitted to E = −Σ J e·e over pairs of unit vectors, so a positive J favours parallel spins. There are 8 couplings, out to 6.3 Å, which take in those of longer bonds. Of the couplings, 2 are too small to tell from none, and taken as none. The fit has no separate term for 3 bonds within that reach. The fit misses the energies by 0.16 meV per spin, where those energies span 47 meV per spin. The spins are Cu1 1.0 and Cu2 1.0 μB, by the orders' net moments.", "The chief couplings in meV, each with the first atom's number of such neighbours and how their spins lie: Cu1–Cu2 −21.9 (2 at 3.79 Å, opposed), −0.5 (4 at 5.44 Å, parallel); Cu1–Cu1 −8.3 (2 at 3.90 Å, opposed); Cu2–Cu2 −9.1 (2 at 3.90 Å, opposed), −0.5 (2 at 6.30 Å, parallel).", "All of one atom's couplings add up to: Cu1 +58.2, Cu2 +38.0 meV. In such a sum each counts as positive where it favours this order. In the model, parallel spins lie 47 meV per spin above this order, with the structure held.", "Cooled in UppASD, the model ends in another collinear order, 0.70 meV per spin below this order. That gain is 3.0% of the cooled state's energy. In that state the Cu2–Cu2 pairs at 6.30 Å that are parallel in this order have a mean cosine of −1.00.", "In a classical Monte Carlo (UppASD) the cooled state orders at 46 K, against 183 K in mean field. That state isn't the collinear order that was calculated. In one direction the order has next to no stiffness, so the Monte Carlo's figure depends much on the shape of the sample that was simulated, and isn't given as a value. The Curie–Weiss temperature is −189 K.", "The remaining notes are on the crystal's structure and ground state.", "The crystal's relaxation began in space group I4/mmm with 17 atoms in the primitive cell, and didn't keep that symmetry.", "The pattern of the opposed spins is in doubt, since the order that was lowest in rougher runs seems to lack a change of structure by which the ground state gained.", "Against the structure on which the magnetic orders were first compared, the lowest one's relaxation strains the crystal by up to 5.1% and shifts atoms by up to 0.06 Å.", "The magnetic order is in doubt, since the runs that ranked the orders may have filled the orbitals differently."]}, "run_times": {"this_property": ["r²SCAN+U single point, 14 runs (spin-polarised): from 24 s (34 atoms, 36 k-points) to 68 s (68 atoms, 12 k-points) on 16 vCPUs (AMD EPYC), summing to 10 min.", "UppASD, classical Heisenberg Monte Carlo temperature scan with the model's ground state (6 spins and 22 couplings per cell, supercells of some thousands of spins): 30 s on 16 vCPUs (AMD EPYC).", "Together these used 2.9 vCPU-hours."]}}